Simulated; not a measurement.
{"formula": "LaVO4", "space_group": "P2_1/c", "property": "relaxed structure and ground state", "method": {"name": "HSEsol", "program": "dft", "in_general": "The crystal is relaxed with density functional theory in a plane-wave PAW code, using HSEsol, a hybrid of PBEsol with a quarter of exact exchange at short range, with spin. DFT starts from a learned potential's guess (PET-MAD or PET-OMat) where that lies near the starting structure, and from the starting structure too where the guess goes far. A few collinear magnetic orders are tried wherever a moment survives, and the relaxation keeps the starting symmetry unless such an order lowers it. All this is at 0 K, for perfectly ordered crystals, without zero-point energy, spin–orbit coupling, a Hubbard U or long-range dispersion forces. Here r²SCAN relaxes each crystal first and searches its magnetic orders. HSEsol then relaxes it again on a coarser k-mesh, and its energy is corrected to the usual mesh by the change that r²SCAN shows between the two. In HSE06, where we tested it, that leaves an error of about 2 meV per atom in an insulator, and up to 20 in a metal. Where both functionals give a crystal no moments and a gap of over 0.15 eV, and r²SCAN shows that the coarser mesh displaces its structure, that is corrected in the same way.", "caveats": ["HSEsol keeps HSE06's screening length, which HSE06's authors chose partly by its agreement with 13 solids' measured band gaps, and this crystal may have been among them."]}, "values": {"volume_Å3_per_atom": 13.49, "density_g_per_cm3": 5.21, "formation_energy_eV_per_atom": -3.19, "band_gap_eV": 5.29, "least_direct_gap_eV": 5.4, "magnetic_order": "none"}, "structure": {"cell": {"a": 6.642, "b": 7.218, "c": 8.308, "beta": 125.6}, "sites": [["La", "4e", 0.1764, 0.1562, 0.2788], ["V", "4e", 0.313, 0.6646, 0.1987], ["O", "4e", 0.1102, 0.6572, 0.6143], ["O", "4e", 0.1808, 0.0019, 0.7538], ["O", "4e", 0.3433, 0.6051, 0.019], ["O", "4e", 0.3923, 0.2199, 0.1189]], "relaxed_in": "HSEsol", "starting_structure": "a measured one from the Crystallography Open Database", "before_relaxation": {"space_group": "P2_1/c", "cell": {"a": 6.725, "b": 7.283, "c": 8.399, "beta": 125.8}, "sites": [["La", "4e", 0.1726, 0.1572, 0.2762], ["V", "4e", 0.3143, 0.6648, 0.1992], ["O", "4e", 0.1102, 0.6564, 0.6143], ["O", "4e", 0.1829, 0.0021, 0.7554], ["O", "4e", 0.3413, 0.605, 0.0171], ["O", "4e", 0.3902, 0.2205, 0.1179]]}}, "measured": ["Measured at an unlisted temperature: a = 6.725 Å, b = 7.283 Å, c = 8.399 Å and β = 125.80° (Journal of Applied Crystallography, 2010; COD 2300278). The relaxed volume is 2.9% smaller. In the measured cell, the relaxed fractional coordinates put every atom within 0.03 Å of its measured place."], "notes_on_the_results": {"notes": ["Relaxed LaVO₄: space group P2_1/c, 24 atoms in the primitive cell, 13.49 Å³ per atom, 5.21 g/cm³", "Neighbours: La has 9 O at 2.47 to 2.86 Å [1 more O at 3.33 Å]. V has 4 O at 1.67 to 1.70 Å [VO₄ tetrahedron, angles 101 to 116°]. O1 has 1 V at 1.69 Å and 3 La (1 at 2.55, 1 at 2.66 and 1 at 2.86 Å). O2 has 1 V at 1.70 Å and 2 La at 2.48 and 2.50 Å. O3 has 1 V at 1.67 Å and 2 La at 2.49 and 2.63 Å. O4 has 1 V at 1.68 Å and 2 La at 2.47 and 2.50 Å. The shortest La–V distance is 3.29 Å.", "Formation energy: −3.190 eV per atom, from double hcp La (space group P6_3/mmc), bcc V (space group Im-3m, ferromagnetic in the lowest state that our search found in HSEsol, unlike the real metal) and O₂ molecules.", "Magnetism: no moments.", "r²SCAN had relaxed the crystal to 13.93 Å³ per atom.", "Band gap (HSEsol): 5.29 eV, indirect, from the zone-boundary point k = (0.5, 0, 0) to a point near k = (0.39, 0.38, 0.07). The least direct gap is 5.40 eV, at a point near k = (0.31, 0.16, 0.19). On this structure r²SCAN's gap is 4.11 eV, and its least direct gap is 4.20 eV. Here k is in the reciprocal axes of the conventional cell."]}, "run_times": {"this_calculation": ["The learned potential PET-OMat, first guess at the structure, which DFT may not use (24 atoms): 13 s on 4 vCPUs (AMD EPYC).", "r²SCAN single point, 3 runs (24 atoms): from 12 s (36 k-points, spin-polarised) to 19 s (126 k-points) on 16 vCPUs (AMD EPYC), summing to 43 s.", "r²SCAN single point (24 atoms, 12 k-points): 10 s on 4 vCPUs (AMD EPYC).", "r²SCAN relaxation (24 atoms, 36 k-points, 6 steps): 10 s on 16 vCPUs (AMD EPYC).", "HSEsol relaxation (24 atoms, 12 k-points, 6 steps): 9.5 min on 16 vCPUs (AMD EPYC).", "r²SCAN single point with band energies, 3 runs (24 atoms, 36 k-points): from 6 s (bands at 15 k-points) to 20 s (bands at 77 k-points) on 16 vCPUs (AMD EPYC), summing to 35 s.", "HSEsol single point with band energies (24 atoms, 20 k-points, bands at 4 k-points): 1.8 min on 16 vCPUs (AMD EPYC).", "Together these used 3.4 vCPU-hours."]}}